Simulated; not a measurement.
{"formula": "Gd2BiO2", "space_group": "I4/mmm", "property": "surface energy and work function", "of": {"face": "(0 0 1)", "terminations": ["Bi, with Gd at 2.27 Å beneath it as cut", "Gd, with 2 O at 1.14 Å beneath it as cut"]}, "method": {"name": "r²SCAN on a slab", "program": "dft", "known_error": "In our r²SCAN tests on four faces of Fe and Ni, work functions were 0.25 to 1.0 eV too low, and Fe's mean surface energy matched measurement; other magnets' are untested."}, "notes": ["The slab was started in the crystal's magnetic order, and no other was tried at the face.", "The surface stress is rough: in our test on one face of a metal, it went from 0.8 to 1.9 N/m with the mesh and the thickness.", "The moments are sizes, for each element's outermost atoms, however deep those lie. Each is within a sphere whose radius is about 0.4 of its atom's shortest bond, so a change in that bond at the face changes the value by that alone.", "The cut breaks 26.2 Gd–Bi (3.58 Å) bonds per nm², for the two new faces together.", "The slab's two sides differ, so its energy and stress are their means, and any pair of numbers is in the order of the terminations.", "The slab is bare and stoichiometric. A learned potential (PET-OMat, with Tb for Gd) chose its cut and starting positions, from which r²SCAN relaxed it, with its middle held. A reconstruction may have been missed, and no other thickness was tried.", "The values leave out spin–orbit coupling.", "The remaining notes are on the crystal's structure and ground state.", "Without a U, r²SCAN can turn an insulating oxide or halide with moments into a metal.", "r²SCAN can choose the wrong magnetic order in a metal."], "structure": {"cell": {"a": 3.909, "c": 13.64}, "sites": [["Gd", "4e", 0, 0, 0.3335], ["Bi", "2a", 0, 0, 0], ["O", "4d", 0, 0.5, 0.25]], "relaxed_in": "r²SCAN", "starting_structure": "a calculated one from the Materials Project", "slab": {"atoms": 20, "thickness_A": 13.6, "surface_cell": {"a": 5.53, "b": 5.53, "gamma": 90.0}}}, "values": {"mean_surface_energy_J_per_m2": 1.28, "work_function_eV": [5.01, 3.97], "mean_tensile_surface_stress_averaged_over_directions_N_per_m": 0.0, "outer_atoms_move_out_from_slab_middle_A": [{"Bi": 0.27}, {"Gd": -0.17}], "moment_within_spheres_of_topmost_atoms_μB": [{"Gd": 6.85}, {"Gd": 6.82}], "their_moment_within_spheres_in_the_crystal_μB": [{"Gd": 6.85}, {"Gd": 6.85}]}, "ground_state": {"method": "r²SCAN", "program": "dft", "energy_above_hull_meV_per_atom": 0, "magnetic_order": "antiferromagnetic"}, "notes_on_the_results": {"notes": ["Another cut of this face gives 1.03 J/m²."]}, "run_times": {"this_property": ["The learned potential PET-OMat, first guess at the structure, which DFT may not use (10 atoms): 11 s on 4 vCPUs (AMD EPYC).", "The learned potential PET-OMat, screening and relaxations of candidate slabs, 3 runs (at most 96 atoms): from 52 s (1 face) to 2.8 min (12 faces) on 16 vCPUs, summing to 5.0 min.", "r²SCAN relaxation in a fixed cell, 5 runs (spin-polarised, cell with vacuum): from 7.7 min (30 atoms, 25 k-points, 6 steps) to 14 min (40 atoms, 25 k-points, 4 steps) on 16 vCPUs (AMD EPYC), summing to 49 min.", "r²SCAN single point, 9 runs (spin-polarised): from 1.9 min (10 atoms, 10×10×10 k-mesh) to 13 min (40 atoms, 49 k-points, cell with vacuum) on 16 vCPUs, summing to 55 min.", "Together these used 29 vCPU-hours.", "These runs were for 5 cuts of its faces together."]}}